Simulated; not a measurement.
{"material": "amorphous Mn₃₅Co₃₁B₂₀P₁₄", "nominal_atomic_percent": {"B": 20.0, "Co": 31.0, "Mn": 35.0, "P": 14.0}, "how_its_cells_were_made": "The learned potential PET-OMat-S 1.0 cooled 4 melts of about 100 atoms (starting temperature 2300 to 2600 K) at 63 to 71 K/ps, with its pressure corrected to DFT's, to 45% of their starting temperature, and then to 300 K in a few ps. VASP, in r²SCAN at one k-point, with collinear spin from a ferromagnetic start, then relaxed each glass's atoms and volume at 0 K. So fast a quench leaves more disorder than a real glass has, and the composition may really crystallise or unmix.", "cell": "Number 4 of 4. One cell's values scatter about the glass's.", "atoms_in_the_cell": {"B": 20, "Co": 31, "Mn": 35, "P": 14}, "structure": {"method": "A learned potential's quench, relaxed in r²SCAN by VASP.", "cubic_cell_side_angstrom": 10.3, "positions_angstrom": {"B": [[8.15, 7.38, 4.51], [9.86, 6.96, 4.02], [6.0, 3.09, 5.08], [9.15, 1.95, 2.49], [9.97, 2.97, 10.14], [9.01, 5.73, 1.32], [5.23, 5.34, 7.09], [2.69, 0.51, 1.55], [9.52, 1.15, 4.04], [9.15, 4.18, 5.5], [7.91, 8.72, 5.8], [1.35, 9.28, 4.3], [8.61, 3.56, 7.11], [5.27, 5.04, 2.82], [0.87, 9.53, 5.93], [8.02, 0.48, 4.96], [2.22, 9.99, 9.11], [0.26, 2.42, 1.47], [6.58, 4.31, 3.77], [8.14, 3.15, 10.17]], "Co": [[2.53, 6.2, 0.56], [3.79, 10.18, 7.78], [2.97, 9.52, 5.64], [9.12, 2.19, 8.43], [2.79, 9.61, 3.07], [9.93, 7.1, 8.3], [5.9, 6.66, 8.36], [4.78, 6.66, 1.76], [6.18, 9.88, 6.23], [5.25, 3.42, 6.91], [7.79, 9.28, 0.43], [6.5, 7.23, 6.02], [6.49, 6.47, 3.64], [6.94, 5.25, 1.54], [6.21, 1.21, 4.26], [9.27, 4.82, 9.58], [0.46, 5.66, 2.65], [6.84, 1.77, 9.58], [3.92, 6.82, 6.82], [1.88, 9.19, 0.67], [3.16, 2.36, 7.98], [7.69, 8.49, 7.97], [4.51, 1.19, 2.35], [4.73, 3.21, 3.48], [3.68, 0.75, 10.11], [9.03, 1.29, 0.53], [9.18, 6.39, 5.94], [9.05, 3.78, 1.57], [0.81, 8.14, 2.77], [1.5, 6.01, 7.12], [0.62, 0.58, 2.31]], "Mn": [[0.15, 7.12, 0.47], [1.74, 8.41, 7.69], [1.1, 7.52, 5.27], [8.62, 5.19, 3.65], [0.78, 4.91, 5.12], [3.77, 7.98, 9.51], [4.08, 1.62, 5.62], [1.4, 0.76, 7.38], [4.64, 9.26, 1.46], [6.84, 2.75, 1.84], [4.48, 4.05, 1.08], [8.0, 2.72, 4.18], [1.28, 1.46, 10.1], [7.17, 1.86, 6.67], [0.87, 3.59, 8.14], [9.52, 9.2, 4.43], [8.0, 0.26, 2.66], [4.28, 7.71, 4.22], [8.63, 7.54, 2.4], [4.96, 5.21, 4.96], [5.86, 9.79, 9.19], [6.73, 8.93, 4.05], [6.91, 4.14, 8.64], [3.67, 5.14, 8.86], [1.18, 4.18, 0.71], [0.25, 3.11, 3.52], [10.23, 9.51, 9.3], [7.81, 6.89, 10.1], [9.79, 2.24, 5.97], [3.14, 4.31, 6.5], [7.21, 4.69, 5.97], [1.3, 0.95, 4.65], [9.25, 10.06, 6.8], [2.95, 5.18, 2.98], [2.49, 2.51, 2.3]], "P": [[8.01, 6.18, 7.81], [1.74, 2.69, 5.98], [6.52, 7.96, 1.89], [5.2, 1.63, 8.12], [4.65, 10.04, 4.15], [5.11, 8.45, 7.42], [9.77, 9.27, 1.38], [6.24, 0.64, 1.03], [5.5, 5.79, 10.23], [8.14, 0.21, 8.83], [2.87, 7.68, 2.05], [2.99, 3.05, 10.0], [2.79, 6.09, 5.14], [1.17, 5.78, 9.2]]}}, "density": {"method": "The volume that VASP's r²SCAN gave after the learned potential's quench.", "known_error": "Against 31 measured amorphous metals it was 3% high on average, and its root-mean-square error in a change was 9%.", "g_per_cm3": 6.69}}